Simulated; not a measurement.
{"formula": "Ba2V3O8(OH)", "space_group": "P2_1/m", "property": "magnetic ground state among collinear orders", "method": {"name": "r²SCAN+U (U = 1 eV on V)", "program": "dft", "known_error": "On oxides and halides with a U in our tests, it told rightly whether a magnet has a net moment or is an antiferromagnet in 158 of 184, missed measured ordered moments by 0.3 μB on average, and gave an order to 10 of 11 that really have none. Its competing phases and elements may have used one too. Put on one zero, their energies agreed within 0.13 meV per atom in nine of ten, but about one magnetic run in fifty ended in another state."}, "notes": ["The moments are spins alone, and a site's is that within a sphere whose radius is about 0.4 of its atom's shortest bond.", "A label such as V1 counts that element's sites, in the structure's order.", "In our tests on oxides, the gap in r²SCAN with a U missed measured ones by 0.5 eV on average, and was about as often too wide as too narrow."], "caution": "Some of these results are doubtful; see the notes after them.", "values": {"magnetic_order": "antiferromagnetic", "kind_of_order_is_decided_in_this_method": true, "net_moment_μB_per_formula_unit": 0.0, "site_moments_μB": {"V1": [1.52, -1.52]}, "list_of_orders": [{"order": "spins opposed in all of the V1–V1 pairs at 3.09 Å, all at 7.87 Å and none at 9.18 Å", "energy_meV_per_magnetic_atom": -8.9}, {"order": "spins opposed in all of the V1–V1 pairs at 3.09 Å, all at 7.87 Å and all at 9.18 Å", "energy_meV_per_magnetic_atom": -8.9}, {"order": "the ground state's order (spins opposed in all of the V1–V1 pairs at 3.09 Å, none at 7.87 Å and none at 9.18 Å)", "energy_meV_per_magnetic_atom": -8.9}, {"order": "spins opposed in all of the V1–V1 pairs at 3.09 Å, none at 7.87 Å and all at 9.18 Å", "energy_meV_per_magnetic_atom": -8.9}, {"order": "parallel spins", "energy_meV_per_magnetic_atom": 0}]}, "structure": {"cell": {"a": 7.887, "b": 6.154, "c": 9.18, "beta": 112.9}, "sites": [["Ba", "2e", 0.2624, 0.25, 0.7546], ["Ba", "2e", 0.6778, 0.25, 0.5878], ["V", "2a", 0, 0, 0], ["V", "2e", 0.0484, 0.25, 0.3339], ["V", "2e", 0.4361, 0.25, 0.1711], ["O", "2e", 0.1934, 0.25, 0.0483], ["O", "2e", 0.2699, 0.25, 0.4577], ["O", "2e", 0.5516, 0.25, 0.0507], ["O", "2e", 0.8243, 0.25, 0.9357], ["O", "2e", 0.9228, 0.25, 0.4447], ["O", "4f", 0.0071, 0.0125, 0.2189], ["O", "4f", 0.498, 0.03, 0.2909], ["H", "2e", 0.7229, 0.25, 0.9731]], "relaxed_in": "r²SCAN+U (U = 1 eV on V)", "starting_structure": "a measured one from the Crystallography Open Database"}, "ground_state": {"method": "r²SCAN+U", "program": "dft", "energy_above_hull_meV_per_atom": 0}, "notes_on_the_results": {"notes": ["By their coarse meshes of k-points, the list's energies can be several meV off.", "Spins are opposed in all of the V1–V1 pairs at 3.08 Å. The spins form alternating (010) layers, 3.1 Å apart.", "This is the lowest state found from 13 collinear starts. The list's distances and energies, per magnetic atom, are from rougher runs with fewer k-points, on the structure relaxed from parallel spins. With the two compared states relaxed and with the full k-points, this state lies 10.3 meV per magnetic atom below parallel spins. The list leaves out further states, from −4.5 up. The atoms that count as magnetic here are 1/3 of the V.", "The electrons with a U may settle in several states, and this is the lowest that a search found in this cell."]}}